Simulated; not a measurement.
{"formula": "BaNiZr2N4", "space_group": "Cmcm", "property": "orbital make-up of the electronic states", "method": {"name": "r²SCAN, with Löwdin's projections of the states", "program": "our DFT code", "known_error": "In our tests on 61 crystals, our DFT code and VASP agreed within 0.05 eV on a centre and 1 point on a share nine times in ten, but another choice of orbitals often changes a share by 10 to 60% of itself, and typically moves a centre by 0.1 eV, or by 0.3 for an early metal's d and 0.7 for a metal's p."}, "notes": ["Our DFT code projects the states on free atoms' orbitals, made orthogonal by Löwdin's method, and our own script averages over energy, so counts and shares are approximate.", "A shell's centre is the mean energy of the middle 80% of its filled states, over all its element's atoms, and its marks are the means around their 10% and 90% points. Its count includes its share of the bonds, so a formally empty shell has one too.", "What a shell has below the lowest energy that is counted, as in the 2s bands of N, O and F, is left out, so its count can be short.", "Energies are from the Fermi level, and states are counted down to −12 eV, or −17 for Ba 5p. A shell may have gaps between its marks, so its centre is a mean and needn't be a level. Weight in a distant band can pull a mark far out, and the centre too.", "Densities of states are of both spins, and are converged to about 5%, except beside narrow peaks and in dips. Those at the Fermi level are averaged over about 0.1 eV, so beside a steep edge they take in its tail.", "The rest of the states lies in shells that aren't named, such as most elements' outer s, or in no orbital, as between the atoms. Most metals' empty p shells aren't projected on, so their neighbours' counts and shares take in part of that weight.", "The empty d shell of Ba is projected on for the shares, and not for the counts.", "The d shell of Ba is wide enough to take in part of the neighbours' states, so its weight at the Fermi level can be too high.", "These states are calculated without spin–orbit coupling, which would split Ba 5p.", "The remaining notes are on the crystal's structure and ground state.", "r²SCAN can give a metal moments that are too large, or that the real one lacks, and can choose the wrong order."], "caution": "The crystal's structure or ground state is in some doubt; see the notes after the results.", "values": {"filled_shells": {"Ba 5p": {"electrons_per_atom": 5.9, "centre_eV": -12.59, "lower_mark_eV": -14.4, "upper_mark_eV": -10.8}, "Ni 3d": {"electrons_per_atom": 8.4, "centre_eV": -2.89, "lower_mark_eV": -5.3, "upper_mark_eV": -0.8}, "Zr 4d": {"electrons_per_atom": 2.1, "centre_eV": -3.72, "lower_mark_eV": -5.4, "upper_mark_eV": -1.7}, "N 2p": {"electrons_per_atom": 4.3, "centre_eV": -3.49, "lower_mark_eV": -5.4, "upper_mark_eV": -1.2}}, "states_at_the_fermi_level_per_eV_per_atom": 0.12, "mean_states_per_eV_per_atom_in_ranges_from_the_fermi_level": {"−1.5 to 0 eV": 0.47, "−0.3 to 0 eV": 0.16, "0 to 0.3 eV": 0.13, "0 to 1.5 eV": 0.21}, "shares_at_the_fermi_level_percent": {"Ni 3d": 47, "N 2p": 36, "Zr 4d": 9, "Ba 5d": 3, "the rest": 4}, "states_at_the_fermi_level_per_eV_per_atom_of_its_element": {"Ba 5d": 0.033, "Ni 3d": 0.47, "Zr 4d": 0.045, "N 2p": 0.091}}, "structure": {"cell": {"a": 3.353, "b": 11.36, "c": 11.431}, "sites": [["Ba", "4c", 0, 0.0975, 0.25], ["Ni", "4c", 0, 0.8279, 0.25], ["Zr", "8f", 0, 0.3639, 0.0515], ["N", "4a", 0, 0, 0], ["N", "4c", 0, 0.4093, 0.25], ["N", "8f", 0, 0.2551, 0.602]], "relaxed_in": "r²SCAN", "starting_structure": "a calculated one from the Alexandria database"}, "ground_state": {"method": "r²SCAN", "program": "our DFT code", "energy_above_hull_meV_per_atom": 37, "magnetic_order": "antiferromagnetic"}, "notes_on_the_results": {"notes": ["Within 1.5 eV of the Fermi level the density of states, per eV and atom and averaged over about 0.1 eV, is highest (0.86) at −1.10 eV. It stays above half of that from −1.43 to −0.78 eV. Within 1.5 eV of the Fermi level it is lowest (0.11) at +1.25 eV.", "The remaining notes are on the crystal's structure and ground state.", "Without a U, r²SCAN may turn an insulating nitride with moments into a metal: in our tests HSE06 opened a gap of over 0.3 eV in 12 of 40 such metals."]}, "run_times": {"this_property": ["Our DFT code, r²SCAN single point with density of states, 2 runs (16 atoms, 363 k-points, 2,400-point k-mesh for the density of states, spin-polarised): 2.3 to 2.8 min each on 16 vCPUs (AMD EPYC).", "Of these, the runs added for the analysis of the shells (methods run: r²SCAN) used 45 vCPU-minutes.", "Of these, the runs added for the analysis of the Fermi level (methods run: r²SCAN) used 37 vCPU-minutes.", "A calculation may also rest on runs that weren't added for it."]}}